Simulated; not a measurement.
{"formula": "Na3In3SnS8", "space_group": "R-3m", "property": "Mössbauer parameters", "of": {"nucleus": "119Sn"}, "method": {"name": "r²SCAN", "program": "dft", "known_error": "In our tests its isomer shifts missed 27 measured ones by 0.12 mm/s on average, and its splittings were typically a quarter off, and too large for tin(II)."}, "notes": ["The parameters are for atoms at rest. Velocities are for the γ ray of 23.87 keV. The splitting has the sign of eQVzz, for the excited level's tabulated quadrupole moment Q of −132 mb (Stone, IAEA, INDC(NDS)-0833, 2021).", "The isomer shift is against CaSnO₃ or SnO₂, from the density at the nucleus by a straight line that is fitted to the measured shifts of 27 sites. How well it ranks similar crystals hasn't been tested.", "Spin–orbit coupling is left out, which can move the gradients at and beside In and Sn. In our tests it moved some heavy elements' by next to nothing, and Bi's in Bi₂Se₃ by over half.", "The remaining notes are on the crystal's structure and ground state.", "The gap in r²SCAN is typically 20 to 30% too narrow, by our tests."], "structure": {"cell": {"a": 7.568, "c": 20.202}, "sites": [["Na", "9d", 0.5, 0, 0.5], ["In", "9e", 0.5, 0, 0], ["Sn", "3a", 0, 0, 0], ["S", "6c", 0, 0, 0.261], ["S", "18h", 0.1627, 0.8373, 0.0719]], "relaxed_in": "r²SCAN", "starting_structure": "a calculated one from the Alexandria database"}, "values": {"sites": {"Sn": {"isomer_shift_mm_per_s": 1.06, "quadrupole_splitting_mm_per_s": -0.09, "Vzz_1e21_V_per_m2": 1.11, "asymmetry": 0, "Vzz_axis": "along c"}}}, "ground_state": {"method": "r²SCAN", "program": "dft", "energy_above_hull_meV_per_atom": 0, "magnetic_order": "none"}, "notes_on_the_results": {"notes": ["By Löwdin's projections, Sn's valence shell holds 1.15 s and 1.98 p electrons, of which the p orbital along the axis of Vzz holds 0.67 electrons, and the two across it 0.66 each on average. These counts move charge from anions to cations, so they compare only between sites with like neighbours, and to about 0.03 electron. In our tests an imbalance of under 0.2 electron followed the gradient poorly. In a few test crystals an s electron was worth about +3.6 mm/s of shift, and a p electron −0.4."]}, "run_times": {"this_property": ["r²SCAN single point with electric field gradients (15 atoms, 5×5×5 k-mesh): 8 s on 4 vCPUs (AMD EPYC).", "r²SCAN single point (15 atoms, 5×5×5 k-mesh): 11 s on 4 vCPUs (AMD EPYC).", "Together these used 76 vCPU-seconds."]}}